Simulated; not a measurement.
{"formula": "Nb3RuIr2", "space_group": "Cmmm", "property": "optical response and colour of a metal", "method": {"name": "r²SCAN", "program": "dft", "known_error": "In our tests on 21 metals, its reflectance near 633 nm missed the measured one by 4 percentage points in the median, but by 19 to 28 in copper, TiN and AuAl₂, and in an earlier test by 38 in VN."}, "notes": ["The spectrum is that of independent particles, without local fields or spin–orbit coupling. The free electrons' damping isn't calculated, but taken as 0.1 eV. The transitions between bands are smeared by 0.1 eV, and their lifetimes, which would smooth peaks and dips, are left out.", "A reflectance is a flat surface's at normal incidence, and the colour is that of its mirror reflection in daylight. They and ε are means over polarisations. The film is free-standing and has that mean ε, and the sunlight is AM1.5G. The sphere is far smaller than the wavelength, and a value for a range is a mean over photon energy.", "The lowest plasmon is taken as the first energy at which ε₁ rises through zero with an ε₂ under 2, or under 5 if that zero is sharp. The strongest peak of energy loss can lie far higher. Over 8 eV ε₁ often grazes zero, so the plasmon can be many eV wide, and another zero could have counted. Its energy hasn't been tested against measurement."], "structure": {"cell": {"a": 4.103, "b": 12.307, "c": 3.763}, "sites": [["Nb", "2a", 0, 0, 0], ["Nb", "4i", 0, 0.3342, 0], ["Ru", "2c", 0.5, 0, 0.5], ["Ir", "4j", 0, 0.1681, 0.5]], "relaxed_in": "r²SCAN", "starting_structure": "a calculated one from the Alexandria database"}, "values": {"unscreened_plasma_energy_of_free_electrons_eV": 7.17, "least_unscreened_plasma_energy_over_polarisations_eV": 6.89, "polarisation_of_plasmon_and_onset": "none, as they are those of the mean ε", "lowest_plasmon_eV": 12.95, "interband_onset_eV": null, "reflectance_percent": {"450 nm": 63, "550 nm": 60, "633 nm": 55, "650 nm": 53}, "permittivity_at_633_nm": {"ε1": 18, "ε2": 28}, "interband_ε2": {"0.5 eV": 62, "0.75 eV": 27, "1 eV": 13, "1.25 eV": 8.8, "1.5 eV": 9.1, "2 eV": 30, "3 eV": 25, "5 eV": 15}, "colour_CIELAB": {"L*": 82, "a*": -2, "b*": -3, "C*": 4}, "sunlight_absorbed_by_an_opaque_piece_percent": 35, "daylight_through_a_10_nm_film_percent": 11, "width_of_hyperbolic_range_eV": 0.0, "absorption_of_a_small_sphere_in_water_um2_per_um3": {"400 to 700 nm": 7.7, "700 to 1350 nm": 6.2}, "mean_interband_ε2_from_800_to_2500_nm": 20}, "ground_state": {"method": "r²SCAN", "program": "dft", "energy_above_hull_meV_per_atom": 66, "magnetic_order": "none"}, "notes_on_the_results": {"notes": ["The free electrons' plasma energy is 7.17 eV (7.5 along a, 6.9 along b and 7.1 along c). The mean ε₁ first rises through zero at 1.49 eV, but with an ε₂ of 10 that is too damped to count as a plasmon. The lowest zero that is sharp, or has little loss, is the plasmon at 12.95 eV.", "Up to 8 eV, the mean ε₂ of the transitions between bands has a local peak of 36 at 2.2 eV. It is already over 1 at 0.3 eV, the lowest energy that is looked at, so no onset is given. A clear window, in which it stays under 1 just above the plasmon, is looked for only where the plasmon lies under 5 eV.", "At 633 nm, depending on the polarisation, it reflects 56% along a, 55% along b and 52% along c, a contrast of 4 points.", "Between 0.5 and 5 eV, a small sphere of it in water absorbs with its most prominent peak at 1.47 eV, where its cross-section for each volume is 15 μm² per μm³ and ε is −3.5 + 9.1i for the polarisation that absorbs most. By 5 eV that cross-section has risen further, to 35. The sphere's plasmon needs ε₁ near −3.5 and a small ε₂.", "From 2.42 eV to 2.86 eV, ε₁ is negative for one polarisation and positive for another, and that is the widest of several such stretches. But to count as hyperbolic it has to be larger in size than ε₂ in both, and no such range is 0.05 eV wide. Within that stretch it comes nearest at 2.62 eV, where ε is −4.1 + 35i along a, −5.9 + 37i along b and 4.6 + 29i along c."]}, "run_times": {"this_property": ["r²SCAN single point with independent-particle optics (6 atoms, 648 k-points, 107 bands, k·p interpolation between the k-points): 91 s on 4 vCPUs (AMD EPYC)."]}}